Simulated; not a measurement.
{"formula": "Ca3Pd4Ge2", "space_group": "C2/m", "property": "Bader charges", "method": {"name": "r²SCAN, with Bader's analysis of the density", "program": "our DFT code", "known_error": "In our tests on over 100 crystals, our DFT code's and VASP's mean charges of an element differed by 0.01 e in the median, and by about 0.3 e at most, in perchlorates, where our DFT code's match a calculation with all the electrons."}, "notes": ["Sites are numbered by element in the order of the structure's list, and are given only where an element's atoms differ by 0.05 e or more.", "A Bader charge is not an oxidation state: in a salt it's usually smaller, and in an alloy it also counts how the atoms share the space.", "Our own script averages the atoms' charges, and gives any maximum of the density on a bond between two like atoms of a non-metal or metalloid to those atoms.", "Electrons between the atoms, as in an electride, count as an atom's unless the density has a maximum there."], "structure": {"cell": {"a": 10.334, "b": 4.33, "c": 8.522, "beta": 100.77}, "sites": [["Ca", "2a", 0, 0, 0], ["Ca", "4i", 0.3811, 0, 0.6143], ["Pd", "4i", 0.0947, 0, 0.6377], ["Pd", "4i", 0.277, 0, 0.9156], ["Ge", "4i", 0.314, 0, 0.2207]], "relaxed_in": "r²SCAN", "starting_structure": "a calculated one from the Alexandria database"}, "values": {"mean_charges_e": {"Ca": 1.4, "Pd": -0.9, "Ge": -0.31}, "charges_of_unlike_sites_e": {"Ca1": 1.44, "Ca2": 1.38, "Pd1": -1.01, "Pd2": -0.78}, "mean_basin_volumes_Å3": {"Ca": 14.4, "Pd": 24.5, "Ge": 23.0}}, "ground_state": {"method": "r²SCAN", "program": "our DFT code", "energy_above_hull_meV_per_atom": 70, "magnetic_order": "none"}, "run_times": {"this_property": ["Our DFT code, r²SCAN single point with Bader charges (9 atoms, 480 k-points): 14 s on 16 vCPUs (AMD EPYC)."]}}